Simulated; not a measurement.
{"formula": "BaFeN2", "space_group": "C2/c", "property": "a calculation that gave no result", "of": {"calculation": "the phonons' Boltzmann equation", "settings": {"functional": "r2SCAN", "temperature": 300, "grain": 100}}, "method": {"name": "the phonons' Boltzmann equation, for the crystal as relaxed in r²SCAN", "program": "dft"}, "notes": ["The remaining notes are on the crystal's structure and ground state.", "r²SCAN can give a metal moments that are too large, or that the real one lacks, and can choose the wrong order."], "caution": "The crystal's structure or ground state is in some doubt; see the notes after the results.", "structure": {"cell": {"a": 6.168, "b": 9.686, "c": 4.656, "beta": 109.96}, "sites": [["Ba", "4e", 0, 0.1497, 0.25], ["Fe", "4e", 0, 0.5069, 0.25], ["N", "8f", 0.1937, 0.4127, 0.1003]], "relaxed_in": "r²SCAN", "starting_structure": "a calculated one from the Alexandria database"}, "ground_state": {"method": "r²SCAN", "program": "dft", "energy_above_hull_meV_per_atom": 37, "magnetic_order": "antiferromagnetic"}, "notes_on_the_results": {"notes": ["The conductivity isn't settled, since in 10 of the 43 pairs of displaced supercells the electrons settled with other magnetic moments than the crystal's at rest. The supercells have other k-points and another smearing than the ground state, which can change a metal's moments too.", "The remaining notes are on the crystal's structure and ground state.", "The crystal lies 37 meV per atom above another structure of this formula, one built by analogy with a form of BaMnN₂, in space group Cmce.", "Without a U, r²SCAN may turn an insulating nitride with moments into a metal: in our tests HSE06 opened a gap of over 0.3 eV in 12 of 40 such metals."]}, "run_times": {"this_calculation": ["Drawing of randomly displaced supercells: 1 s on 4 vCPUs (AMD EPYC).", "r²SCAN single point, 90 runs (spin-polarised): from 52 s (48 atoms, 24 k-points) to 6.9 min (80 atoms, 24 k-points) on 16 vCPUs (Intel Xeon), summing to 4.0 h.", "Together these used 64 vCPU-hours."]}}